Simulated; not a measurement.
{"formula": "ZrTiGe2Te2", "space_group": "P4mm", "property": "one free layer's structure and bands, and the energy to peel it off the crystal", "method": {"name": "r²SCAN+rVV10", "program": "dft", "known_error": "In our tests its exfoliation energies lay within the wide scatter of measurements for three crystals and 35% under the one measurement for a fourth, and of gapless layers only graphene has been compared, whose work function it put 0.3 eV too low."}, "notes": ["The layer is polar, so its work functions are for its lower face and then its upper one, by the heights in its structure.", "The layer's values leave out spin–orbit coupling.", "The shortest contact between the crystal's layers is Te–Te.", "The layer was relaxed with about 14 Å of vacuum between its images, keeping its symmetry, and wasn't tested for distortions or unstable vibrations. Its cell is converged to about 0.3% by its stress, with any steps made between relaxations in fixed cells.", "The space group and the ground state are the bulk crystal's, as are the sizes of the errors in the later notes, though their warnings about the method hold for the layer too."], "caution": "Some of these results are doubtful; see the notes after them.", "values": {"exfoliation_energy_meV_per_Å2": 28.9, "exfoliation_energy_meV_per_atom": 66, "layer_band_gap_eV": 0.0, "layer_states_at_fermi_level_per_eV_per_atom": 0.27, "layer_band_overlap_eV": 0.67, "layer_work_function_eV": [4.78, 4.98], "layer_step_in_vacuum_level_eV": 0.19, "layer_magnetic_order": "none", "layer_thickness_between_outermost_nuclei_Å": 6.83, "layer_strain_when_freed_percent": -0.6, "layer_spacing_in_the_crystal_Å": 9.59, "shortest_contact_between_layers_Å": 3.88}, "structure": {"free_layer": {"layer_group_in_its_standard_setting": "p4mm", "cell": {"a": 3.676, "b": 3.676, "gamma": 90.0}, "columns": ["element", "x", "y", "height_Å"], "atoms": [["Zr", 0.0, 0.0, -2.032], ["Ti", 0.5, 0.5, 2.167], ["Ge", 0.0, 0.5, 0.15], ["Ge", 0.5, 0.0, 0.15], ["Te", 0.5, 0.5, -3.414], ["Te", 0.0, 0.0, 3.414]], "relaxed_in": "r²SCAN+rVV10"}, "bulk_crystal": {"cell": {"a": 3.697, "c": 9.589}, "sites": [["Zr", "1a", 0, 0, 0], ["Ti", "1b", 0.5, 0.5, 0.4372], ["Ge", "2c", 0.5, 0, 0.2271], ["Te", "1a", 0, 0, 0.5621], ["Te", "1b", 0.5, 0.5, 0.8617]], "relaxed_in": "r²SCAN+rVV10", "starting_structure": "a calculated one from the Open Quantum Materials Database"}}, "ground_state": {"method": "r²SCAN+rVV10", "program": "dft", "energy_above_hull_meV_per_atom": 9, "magnetic_order": "none"}, "notes_on_the_results": {"notes": ["The layer's bands overlap only slightly, and the method makes gaps too narrow, so the real layer may have one."]}, "run_times": {"this_property": ["r²SCAN+rVV10 single point, 5 runs (6 atoms): from 10 s (225 k-points, cell with vacuum) to 32 s (1,575 k-points) on 4 vCPUs (AMD EPYC), summing to 1.7 min.", "r²SCAN+rVV10 single point (6 atoms, 1,575 k-points): 28 s on 16 vCPUs (AMD EPYC).", "r²SCAN+rVV10 relaxation in a fixed cell, 3 runs (6 atoms, 225 k-points, cell with vacuum): from 9 s (5 steps) to 16 s (6 steps) on 16 vCPUs (AMD EPYC), summing to 36 s.", "r²SCAN+rVV10 single point with band energies, 2 runs (6 atoms, 225 k-points, cell with vacuum): 13 s (bands at 100 k-points) and 20 s (bands at 302 k-points) on 16 vCPUs (AMD EPYC).", "r²SCAN+rVV10 single point with band energies, 2 runs (6 atoms, 225 k-points, cell with vacuum): 13 s (bands at 22 k-points) and 17 s (bands at 25 k-points) on 4 vCPUs (AMD EPYC).", "Together these used 35 vCPU-minutes."]}}